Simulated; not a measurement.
{"formula": "CrAlB4", "space_group": "Immm", "property": "optical response and colour of a metal", "method": {"name": "r²SCAN", "program": "dft", "known_error": "In our tests on 21 metals, its reflectance near 633 nm missed the measured one by 4 percentage points in the median, but by 19 to 28 in copper, TiN and AuAl₂, and in an earlier test by 38 in VN."}, "notes": ["The spectrum is that of independent particles, without local fields or spin–orbit coupling. The free electrons' damping isn't calculated, but taken as 0.1 eV. The transitions between bands are smeared by 0.1 eV, and their lifetimes, which would smooth peaks and dips, are left out.", "A reflectance is a flat surface's at normal incidence, and the colour is that of its mirror reflection in daylight. They and ε are means over polarisations. The film is free-standing and has that mean ε, and the sunlight is AM1.5G. The sphere is far smaller than the wavelength, and a value for a range is a mean over photon energy.", "These are the figures of the magnetic order that is given, and can change much with that order. The plasma energy and colour can be far off if the moments are false.", "The lowest plasmon is taken as the first energy at which ε₁ rises through zero with an ε₂ under 2, or under 5 if that zero is sharp.", "The remaining notes are on the crystal's structure and ground state.", "r²SCAN puts the magnetic metals Cr, Fe and Co too low in energy beside many of their compounds, so one that has been made can seem unstable, most of all where that element is among its competing phases.", "r²SCAN can give a metal moments that are too large, or that the real one lacks, and can choose the wrong order."], "values": {"unscreened_plasma_energy_of_free_electrons_eV": 2.72, "least_unscreened_plasma_energy_over_polarisations_eV": 1.87, "polarisation_of_plasmon_and_onset": "along b", "lowest_plasmon_eV": null, "interband_onset_eV": null, "reflectance_percent": {"450 nm": 42, "550 nm": 40, "633 nm": 40, "650 nm": 40}, "permittivity_at_633_nm": {"ε1": 7.9, "ε2": 12}, "interband_ε2": {"0.5 eV": 34, "0.75 eV": 28, "1 eV": 26, "1.25 eV": 21, "1.5 eV": 16, "2 eV": 12, "3 eV": 12, "5 eV": 12}, "colour_CIELAB": {"L*": 69, "a*": 1, "b*": -2, "C*": 2}, "sunlight_absorbed_by_an_opaque_piece_percent": 53, "daylight_through_a_10_nm_film_percent": 33, "width_of_hyperbolic_range_eV": 0.0, "absorption_of_a_small_sphere_in_water_um2_per_um3": {"400 to 700 nm": 11, "700 to 1350 nm": 6.3}, "mean_interband_ε2_from_800_to_2500_nm": 24}, "structure": {"cell": {"a": 2.99, "b": 5.128, "c": 6.331}, "sites": [["Cr", "2a", 0, 0, 0], ["Al", "2c", 0.5, 0.5, 0], ["B", "8l", 0, 0.3335, 0.2469]], "relaxed_in": "r²SCAN", "starting_structure": "a calculated one from the Alexandria database"}, "ground_state": {"method": "r²SCAN", "program": "dft", "energy_above_hull_meV_per_atom": 31, "magnetic_order": "antiferromagnetic"}, "notes_on_the_results": {"notes": ["The free electrons' plasma energy is 2.72 eV (1.9 along a, 3.4 along b and 2.7 along c). The plasmon is given for light polarised along b, where the crystal conducts best. That polarisation's ε₁ first rises through zero at 1.63 eV, but with an ε₂ of 15 that is too damped to count as a plasmon. That polarisation has no plasmon up to 22 eV.", "For light polarised along b, the ε₂ of the transitions between bands is already over 1 at 0.3 eV, the lowest energy that is looked at, so no onset is given.", "At 633 nm, depending on the polarisation, it reflects 36% along a, 40% along b and 44% along c, a contrast of 8 points.", "The absorption of a small sphere of it in water has no strong, clear peak between 0.5 and 5 eV, but rises to 33 μm² per μm³ by 5 eV. The sphere's plasmon needs ε₁ near −3.5 and a small ε₂.", "From 4.93 eV to 6.70 eV, ε₁ is negative for one polarisation and positive for another, and that is the widest of several such stretches. But to count as hyperbolic it has to be larger in size than ε₂ in both, and no such range is 0.05 eV wide. Within that stretch it comes nearest at 5.48 eV, where ε is 5.9 + 14i along a, 3.4 + 10i along b and −2.9 + 11i along c."]}, "run_times": {"this_property": ["r²SCAN single point with independent-particle optics (12 atoms, 924 k-points, 462-point k-mesh for the optics, 76 bands, k·p interpolation between the k-points, spin-polarised): 36 s on 16 vCPUs (AMD EPYC)."]}}